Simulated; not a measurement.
{"formula": "Nb4AuIn", "space_group": "Cmmm", "property": "phonon-limited electrical resistivity", "method": {"name": "Harmonic phonons and their coupling to the electrons by linear response in PBEsol, with spin–orbit coupling, and then the Boltzmann equation, whose result our own script scales to the converged plasma energy", "program": "dft", "known_error": "In our tests on 16 heavy metals it gave 0.6 to 1.3 times the measured resistivities, and typically 0.85 times."}, "notes": ["The mesh of phonons stands for a supercell 11 Å wide. The electrons' smearing of 0.4 eV, with which the phonons were calculated, can hide a weak charge-density wave. For the sums over the Fermi surface, the phonons and their coupling were interpolated onto a much denser mesh.", "The resistivity that is given without an axis is the inverse of the conductivity's mean over directions, the mean free path is a mean too, and the plasma energy a root mean square.", "In our tests on 19 superconductors, which were without spin–orbit coupling, λ in PBEsol missed the value inferred from experiment by a factor of 1.4 on average.", "It's in PBEsol since we don't run r²SCAN's linear response with spin–orbit coupling."], "caution": "Some of these results are doubtful; see the notes after them.", "values": {"resistivity_300K_microohm_cm": 23, "resistivity_by_axis_300K_microohm_cm": {"a": 17, "b": 35, "c": 22}, "resistivity_rise_300K_percent_per_K": 0.36, "resistivity_77K_microohm_cm": 3.3, "resistivity_of_8nm_wire_along_best_of_three_axes_300K_microohm_cm": 29, "current_weighted_mean_free_path_300K_nm": 5.9, "drude_lifetime_300K_fs": 9.1, "electronic_thermal_conductivity_by_wiedemann_franz_300K_W_per_m_K": 32, "plasma_energy_eV": 4.9, "plasma_energy_by_axis_eV": {"a": 5.6, "b": 3.7, "c": 5.1}, "root_mean_square_fermi_speed_1e6_m_per_s": 0.52, "states_of_both_spins_at_fermi_level_per_eV_per_atom": 0.6, "electron_phonon_coupling_lambda": 0.44, "transport_electron_phonon_coupling": 0.45, "phonon_energy_below_which_half_of_the_transport_coupling_lies_meV": 20, "phonon_energy_below_which_half_of_the_resistivity_at_77K_lies_meV": 17}, "structure": {"cell": {"a": 3.527, "b": 14.024, "c": 4.454}, "sites": [["Nb", "4i", 0, 0.3316, 0], ["Nb", "4j", 0, 0.1701, 0.5], ["Au", "2a", 0, 0, 0], ["In", "2c", 0.5, 0, 0.5]], "relaxed_in": "r²SCAN", "starting_structure": "a calculated one from the Alexandria database"}, "ground_state": {"method": "r²SCAN", "program": "dft", "energy_above_hull_meV_per_atom": 0, "magnetic_order": "none"}, "notes_on_the_results": {"notes": ["The values aren't for the structure given, but for the one to which it relaxes again in PBEsol without spin–orbit coupling, where its volume is 2.6% smaller.", "In μΩ cm, the resistivity is 1207 times the transport coupling, λ_tr, over the square of the plasma energy in eV, times 0.95 for how fully 300 K excites the phonons, and times 1.04 for the rest: the current favours the states that scatter least, and the bands change within kT of the Fermi level. The rise with temperature and the value at 77 K are by Ziman's formula, which at 77 K lay 10 to 80% above the full Boltzmann equation in our tests.", "The wire is a square one along a, the best of three directions at right angles, whose walls scatter every electron diffusely. Wires in other directions may differ: in our two tests on cubic metals, they gave up to 7% more in NiAl, and about twice as much in ReO₃.", "The mean free path isn't scaled to the converged plasma energy, and its convergence with the mesh for the Fermi surface wasn't checked. With an eighth of the points on the mesh for the Fermi surface, the resistivity comes out within 1%, and the wire's differs by under 1%. The full mesh's density of states is within 3% of the converged one. The phonons' own mesh wasn't refined. The phonons were calculated directly at none of the wavevectors that would double the primitive cell, so an instability there could be missed."]}, "run_times": {"this_property": ["PBEsol single point, 2 runs (6 atoms): 6 s (80 k-points) and 15 s (900 k-points) on 4 vCPUs (Intel Xeon).", "PBEsol relaxation (6 atoms, 450 k-points, 5 steps): 20 s on 4 vCPUs (Intel Xeon).", "PBEsol+SOC DFPT electron–phonon coupling with its ground state, Boltzmann resistivity and Eliashberg equations (6 atoms, 405 k-points, 15-point q-mesh, 7,680-point fine k- and q-mesh): 77 min on 60 vCPUs (Intel Xeon).", "Together these used 77 vCPU-hours."]}}